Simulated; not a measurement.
{"formula": "Cu2As2O7", "space_group": "C2/m", "property": "effective masses", "method": {"name": "r²SCAN without spin–orbit coupling or phonons, as the bare bands' conductivity masses, averaged over each edge's carriers at 300 K", "program": "The DFT code and BoltzTraP2 26.3.1"}, "notes": ["A carrier's mass is the harmonic mean over directions.", "The distance to the next band is the least at one k-point, among the states within 0.1 eV of the edge.", "The moments are held in their order, which a real crystal may have lost at 300 K. Another order, even of nearly the same energy, can halve or double a heavy mass.", "Coordinates of k are in the reciprocal axes of the conventional cell.", "The remaining notes are on the crystal's structure and ground state.", "A crystal with this formula and space group has been made, but this one began from another, predicted structure, and needn't have the same arrangement of atoms.", "r²SCAN can choose the wrong magnetic order, or give one to a crystal that really has none."], "caution": "Some of these results are doubtful; see the notes after them.", "structure": {"cell": {"a": 6.149, "b": 8.677, "c": 4.841, "beta": 96.23}, "sites": [["Cu", "4g", 0, 0.3104, 0], ["As", "4i", 0.2578, 0, 0.3953], ["O", "2c", 0, 0, 0.5], ["O", "4i", 0.4045, 0, 0.7176], ["O", "8j", 0.2495, 0.1679, 0.2126]], "relaxed_in": "r²SCAN", "starting_structure": "a calculated one from the Alexandria database"}, "values": {"electron_mass_mₑ": 3.3, "electron_masses_by_direction_mₑ": {"at 19° from [101]": 2.2, "along b": 2.6, "at 6° from [10−1]": 15}, "electron_density_of_states_mass_mₑ": 3.7, "effective_density_of_conduction_states_at_300_K_per_cm3": 1.8e+20, "conduction_bottom_at": "Γ", "distance_to_the_next_conduction_band_of_its_spin_eV": 1.42, "hole_mass_mₑ": 2.5, "hole_masses_by_direction_mₑ": {"along b": 1.6, "at 8° from [101]": 1.9, "at 6° from [10−1]": 21}, "hole_density_of_states_mass_mₑ": 4.8, "effective_density_of_valence_states_at_300_K_per_cm3": 2.7e+20, "valence_top_at": "near k = (0.15, 0, 0.39)", "distance_to_the_next_valence_band_of_its_spin_eV": 0.61}, "ground_state": {"method": "r²SCAN", "program": "dft", "energy_above_hull_meV_per_atom": 58, "magnetic_order": "antiferromagnetic"}, "notes_on_the_results": {"notes": ["HSE06 puts the valence top at zone-boundary point k = (0, 0, 0.5), so the holes' masses may differ from these.", "The gap of these bands, 0.80 eV, is well under HSE06's, 3.37, but HSE06 can overstate the gaps of such compounds, so either may be the nearer.", "The remaining notes are on the crystal's structure and ground state.", "Started from a learned potential's guess instead, DFT relaxes the crystal into another form, with space group C2/m and 12.35 Å³ per atom, which is 46 meV per atom lower.", "Another structure of this formula, a measured one (COD 4505377) in space group C2/c, lies 56 meV per atom below the crystal.", "Without a U, the gap in r²SCAN of a compound with moments on an open d shell can be several times too narrow."], "on_the_method": {"known_error": "We have no test on magnets or on bands as narrow as its electrons', whose masses depend strongly on the functional, and whose real carriers often hop as small polarons."}}, "run_times": {"this_property": ["r²SCAN single point with band energies, 6 runs (11 atoms, 288 k-points, spin-polarised): from 14 s (bands at 1 k-point) to 43 s (bands at 293 k-points) on 16 vCPUs (AMD EPYC), summing to 3.0 min.", "BoltzTraP2, band interpolation and Boltzmann transport (11 atoms, 4 bands, 638 irreducible k-points): 9 s on 4 vCPUs (AMD EPYC).", "Together these used 49 vCPU-minutes."]}}